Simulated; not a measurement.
{"formula": "VSbO5", "space_group": "C2/c", "property": "surface energy and band edges", "of": {"face": "(1 1 0)", "termination": "O (out of VO), with V (out of VO) at 1.62 Å and O at 1.86 Å beneath it as cut"}, "method": {"name": "r²SCAN on a slab, with HSE06 for the band edges that are marked so", "program": "dft", "known_error": "In our tests on ten faces, ionisation energies were on average 0.4 eV off in HSE06 and 0.8 in r²SCAN, and up to 1.1 and 1.7 too low (MgO), and seven faces' affinities 0.3 and 0.4 eV off on average, and up to 0.9 and 1.2; the surface energy is untested."}, "notes": ["The band edges are the crystal's own, and leave out the face's states in the gap.", "The cut isn't flat, but goes round some atoms.", "The cut breaks 5.1 Sb–O (1.99 Å) bonds per nm², for the two new faces together.", "The slab is bare and stoichiometric. A learned potential (PET-OMat) chose its cut and starting positions, from which r²SCAN relaxed it, with its middle held. A reconstruction may have been missed.", "The values leave out spin–orbit coupling.", "The remaining notes are on the crystal's structure and ground state.", "In our tests on thirteen oxides of pentavalent V, the gap in r²SCAN was from 13% narrower than the measured one to 30% wider, and more often wider."], "caution": "Some of these results are doubtful; see the notes after them.", "values": {"surface_energy_J_per_m2": 0.73, "ionisation_energy_eV": 9.86, "electron_affinity_eV": 7.49, "ionisation_energy_hse06_eV": 10.72, "electron_affinity_hse06_eV": 7.23, "gap_at_face_eV": 1.62, "filled_surface_states_above_valence_top_eV": 0.75, "tensile_surface_stress_averaged_over_directions_N_per_m": 0.2, "outer_atoms_move_out_from_slab_middle_A": {"O": 0.04}}, "structure": {"cell": {"a": 7.085, "b": 8.637, "c": 7.204, "beta": 113.9}, "sites": [["V", "4e", 0, 0.3366, 0.25], ["Sb", "4a", 0, 0, 0], ["O", "4e", 0, 0.9219, 0.25], ["O", "8f", 0.0769, 0.2147, 0.1091], ["O", "8f", 0.202, 0.4481, 0.406]], "relaxed_in": "r²SCAN", "starting_structure": "a calculated one, made by putting other elements into a structure from the Materials Project or the Crystallography Open Database and relaxing it with the learned potential PET-OMat", "slab": {"atoms": 42, "thickness_A": 15.5, "surface_cell": {"a": 5.59, "b": 7.2, "gamma": 104.9}}}, "ground_state": {"method": "r²SCAN", "program": "dft", "energy_above_hull_meV_per_atom": 0, "magnetic_order": "none"}, "notes_on_the_results": {"notes": ["The surface energy isn't converged with thickness: a thinner slab gives 0.81 J/m².", "The surface stress isn't converged with thickness: a thinner slab gives -0.6 N/m."]}, "run_times": {"this_property": ["The learned potential PET-OMat, first guess at the structure, which DFT may not use (14 atoms): 11 s on 4 vCPUs (AMD EPYC).", "The learned potential PET-OMat, screening and relaxations of candidate slabs, 3 runs (at most 128 atoms): from 2.0 min (1 face) to 20 min (13 faces) on 16 vCPUs (AMD EPYC), summing to 26 min.", "r²SCAN relaxation in a fixed cell, 6 runs (cell with vacuum): from 28 s (42 atoms, 9 k-points, 9 steps) to 3.0 min (84 atoms, 6 k-points, 21 steps) on 16 vCPUs, summing to 7.2 min.", "r²SCAN single point, 14 runs: from 6 s (28 atoms, 30 k-points) to 9.8 min (140 atoms, 35 k-points, cell with vacuum) on 16 vCPUs (AMD EPYC), summing to 20 min.", "r²SCAN single point, 5 runs: from 9 s (14 atoms, 60 k-points) to 29 s (56 atoms, 4 k-points, cell with vacuum) on 4 vCPUs (AMD EPYC), summing to 84 s.", "r²SCAN single point with band energies, 3 runs (cell with vacuum): from 35 s (42 atoms, 12 k-points, bands at 29 k-points) to 2.3 min (140 atoms, 6 k-points, bands at 17 k-points) on 16 vCPUs, summing to 3.8 min.", "r²SCAN single point with band energies, 2 runs (14 atoms, bands at 1 k-point): 7 s (45 k-points) and 8 s (48 k-points) on 4 vCPUs (AMD EPYC).", "HSE06 single point with band energies (14 atoms, 48 k-points, bands at 1 k-point): 16 s on 16 vCPUs (AMD EPYC).", "HSE06 single point, 3 runs (cell with vacuum): from 33 s (28 atoms, 6 k-points) to 2.6 min (84 atoms, 4 k-points) on 16 vCPUs (AMD EPYC), summing to 4.4 min.", "Together these used 17 vCPU-hours.", "These runs were for 5 cuts of its faces together."]}}